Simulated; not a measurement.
{"material": "amorphous Ta₃₆Bi₁₄Te₅₀ oxide", "nominal_atomic_percent": {"Bi": 4.5, "O": 67.85, "Ta": 11.58, "Te": 16.08}, "how_its_cells_were_made": "The learned potential PET-MAD-S 1.6 cooled 6 melts of about 100 atoms (starting temperature 3700 to 4200 K) at 80 to 92 K/ps, with its pressure corrected to DFT's, to 45% of their starting temperature, and then to 300 K in a few ps. VASP, in r²SCAN+rVV10 without spin, then relaxed each glass's atoms and volume at 0 K. Springs kept the hot anions from pairing. So fast a quench leaves more disorder than a real glass has, and the composition may really crystallise or unmix.", "cell": "Number 3 of 6. One cell's values scatter about the glass's.", "atoms_in_the_cell": {"Bi": 4, "O": 68, "Ta": 12, "Te": 16}, "structure": {"method": "A learned potential's quench, last relaxed in r²SCAN+rVV10 by our DFT code.", "cubic_cell_side_angstrom": 11.441, "positions_angstrom": {"Bi": [[5.51, 8.88, 9.18], [4.23, 0.77, 8.74], [1.99, 8.34, 7.41], [7.7, 9.67, 2.55]], "O": [[2.42, 2.41, 10.8], [10.11, 2.32, 1.58], [11.24, 8.83, 9.03], [1.99, 9.78, 10.86], [4.5, 3.32, 7.17], [0.93, 6.67, 6.82], [6.08, 7.73, 7.41], [10.79, 9.78, 0.23], [8.07, 5.8, 10.07], [10.52, 1.15, 4.21], [7.78, 10.12, 7.41], [3.42, 7.44, 5.9], [10.65, 1.57, 7.93], [1.13, 4.78, 11.38], [8.23, 8.52, 9.52], [1.42, 9.67, 5.68], [8.42, 3.67, 8.77], [11.35, 5.88, 2.2], [6.03, 7.53, 11.04], [5.67, 5.33, 9.19], [6.01, 10.86, 1.84], [8.43, 1.55, 6.07], [1.36, 11.15, 8.51], [6.16, 0.97, 7.42], [3.8, 7.42, 8.94], [5.22, 11.28, 10.54], [8.12, 3.07, 11.36], [11.42, 0.75, 10.74], [7.26, 2.05, 2.33], [1.86, 2.33, 8.3], [8.47, 10.45, 4.76], [8.01, 9.31, 0.51], [9.09, 11.26, 2.13], [9.89, 7.16, 11.43], [1.15, 9.72, 2.64], [0.34, 2.87, 5.79], [2.63, 6.65, 1.02], [3.35, 11.28, 3.77], [1.69, 3.26, 2.26], [2.3, 0.61, 1.57], [3.0, 4.81, 9.36], [9.75, 10.95, 9.3], [7.65, 6.93, 1.71], [6.09, 4.69, 0.41], [3.4, 0.79, 6.31], [4.96, 6.42, 2.14], [2.5, 4.44, 6.13], [5.87, 2.62, 5.24], [4.79, 1.8, 1.06], [9.92, 4.26, 6.64], [7.69, 5.62, 7.03], [2.45, 5.87, 3.51], [10.19, 8.23, 2.51], [5.98, 7.2, 4.19], [5.78, 10.86, 5.18], [10.43, 10.16, 6.71], [9.19, 7.7, 7.24], [3.57, 4.31, 1.21], [8.57, 6.28, 4.06], [0.5, 4.65, 8.31], [3.58, 8.59, 3.43], [4.75, 5.06, 4.79], [9.21, 3.52, 3.98], [4.26, 10.24, 7.95], [6.04, 2.74, 9.31], [10.98, 3.16, 10.13], [11.32, 5.39, 4.75], [10.76, 7.97, 5.02]], "Ta": [[7.92, 7.6, 11.22], [2.93, 2.28, 1.12], [0.48, 10.37, 10.14], [1.69, 5.18, 1.82], [9.5, 9.37, 8.35], [6.96, 4.16, 10.23], [10.36, 6.61, 3.73], [9.88, 2.65, 5.38], [3.88, 6.92, 4.2], [0.71, 4.83, 6.41], [7.45, 11.28, 6.01], [1.33, 3.79, 9.81]], "Te": [[4.01, 3.37, 5.21], [3.88, 10.59, 5.51], [8.45, 3.33, 1.83], [11.12, 9.82, 4.99], [9.98, 1.58, 9.78], [2.89, 10.15, 2.22], [4.17, 5.69, 8.16], [11.25, 8.09, 0.91], [7.55, 7.41, 6.32], [6.42, 2.83, 7.14], [6.73, 5.91, 2.98], [9.25, 5.26, 8.23], [4.39, 5.88, 0.36], [6.25, 0.7, 0.5], [10.71, 0.68, 2.35], [0.98, 1.1, 7.22]]}}, "density": {"method": "The volume that VASP's r²SCAN+rVV10 gave after the learned potential's quench.", "known_error": "It was 4% from the measured density (root mean square) in 45 oxide glasses and dense films.", "g_per_cm3": 6.8}, "thermal_conductivity": {"method": "Calculated by the harmonic theory of Allen and Feldman, in r²SCAN+rVV10 without spin, by our plane-wave PAW DFT code. That relaxed the cell's atoms again at its volume, to 0.003 eV/Å, and found its force constants by perturbation theory, at 500 eV and Γ. They were interpolated to 4×4×4 wavevectors, with the long-ranged forces of the Born charges. A mode's diffusivity sums its couplings to the others by the heat flux, and we gave that sum's delta function a Gaussian's standard deviation of 0.95 meV, which is four spacings of the lower half of the modes. The modes have Bose–Einstein statistics, and the structure is frozen at every temperature. Anharmonicity, the long free paths of sound waves, any electrons' heat and a film's interfaces are left out.", "known_error": "It usually reads low, and it failed its check on films. For about 55 bulk oxide glasses at room temperature, it gave a median 0.8 of the measured value, and 0.65 to 1.1 for eight in ten. About a quarter of those were measured as diffusivities, which we multiplied by our own heat capacities. For 19 oxide and nitride films the median was 0.8 too, but that range was 0.5 to 1.6, and it predicted the changes between one laboratory's films no better than assuming none. In–Zn and In–Ga–Zn oxides read 0.45 to 0.75, and no oxide of Hf or Zr could be checked. Other temperatures are nearly unchecked, and the cold values can be much lower still, as Si₃N₄'s was at 100 K.", "at_300_k_w_per_m_k": 0.569, "along_x_y_and_z_at_300_k_w_per_m_k": [0.562, 0.548, 0.595], "by_temperature_w_per_m_k": {"100 K": 0.316, "150 K": 0.414, "200 K": 0.483, "250 K": 0.532, "300 K": 0.569, "400 K": 0.616, "500 K": 0.643, "600 K": 0.66}}, "dielectric_response": {"method": "Perturbation theory in r²SCAN+rVV10 by our DFT code, on a shifted 2×2×2 mesh, with the ions' part from the harmonic modes at Γ. One soft mode can dominate that part in a cell.", "known_error": "These weren't themselves checked against measurements. In 356 oxide cells both constants were a median 2% above those of a method in VASP, whose static constant erred by about 25% against measured oxides. That one was 1.6 to 1.8 times too high for five of nine films with much La or Zr, and only 0.4 to 0.6 of the four highest measured constants, those of Nb₂O₅, SrTa₂O₆, LaLuO₃ and a bismuth borate.", "electronic_dielectric_constant": 4.61, "static_dielectric_constant": 24.7, "mean_born_charges_e": {"Bi": 4.44, "O": -2.43, "Ta": 6.38, "Te": 4.45}}, "run_times": ["r²SCAN+rVV10 relaxation, perturbation theory with a field and Allen–Feldman sums in our DFT code (100 atoms): 734 s on 16 vCPUs (AMD EPYC)."]}